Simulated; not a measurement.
{"formula": "BeGeCl4", "space_group": "Cmcm", "property": "relaxed structure and formation energy", "method": {"name": "r²SCAN+rVV10", "program": "dft", "known_error": "On layered crystals in our tests, it missed measured formation enthalpies by 0.08 eV per atom and volumes by 1.9% on average. Its competing phases and elements may have used any of our builds. Put on one zero, their energies agreed within 0.13 meV per atom in nine of ten, but about one magnetic run in fifty ended in another state."}, "notes": ["A learned potential took the relaxation's first steps, and DFT finished it. No distortion of lower symmetry was looked for, except any that an order of spins or orbitals brings, so the crystal may be unstable against one.", "The hull is built from a list of measured and predicted phases of these elements, in the same method. Most of those were relaxed by a learned potential and then loosely by DFT, which in a few left the potential's cell as it was.", "A label such as Cl1 counts that element's sites, in the structure's order.", "The formation energy is relative to hcp Be, diamond Ge and Cl₂ molecules.", "Our list of phases has no other structure of this formula, so none was compared.", "The gap of a halide in r²SCAN+rVV10 is typically 25 to 35% too narrow, by our tests."], "structure": {"cell": {"a": 8.456, "b": 7.584, "c": 8.973}, "sites": [["Be", "4c", 0, 0.1104, 0.25], ["Ge", "4c", 0, 0.5225, 0.25], ["Cl", "8f", 0, 0.2854, 0.0713], ["Cl", "8g", 0.1882, 0.9562, 0.25]], "relaxed_in": "r²SCAN+rVV10", "before_relaxation": {"source": "a calculated one from the Alexandria database", "space_group": "Cmcm", "cell": {"a": 8.543, "b": 7.974, "c": 9.972}, "sites": [["Be", "4c", 0, 0.1285, 0.25], ["Ge", "4c", 0, 0.522, 0.25], ["Cl", "8f", 0, 0.2961, 0.089], ["Cl", "8g", 0.1859, 0.9783, 0.25]]}}, "values": {"formation_energy_eV_per_atom": -1.274, "energy_above_hull_meV_per_atom": 61, "cohesive_energy_eV_per_atom": 3.47, "band_gap_eV": 4.23, "gap_is_direct": false, "least_direct_gap_eV": 4.27, "density_g_per_cm3": 2.58, "volume_Å3_per_atom": 23.98, "magnetic_order": "none", "dimensions_of_bonding": 2, "is_polar": false, "nearest_neighbours_Å": {"Be–Cl": 1.98, "Ge–Cl": 2.41}, "neighbours": {"Be": "4 Cl (2 at 1.98 and 2 at 2.08 Å) [BeCl₄ tetrahedron, angles 101 to 112°]", "Ge": "4 Cl (2 at 2.41 and 2 at 2.68 Å) [GeCl₄, all to one side, with angles of 82, 83 and 158°]", "Cl1": "1 Be at 2.08 Å and 1 Ge at 2.41 Å", "Cl2": "1 Be at 1.98 Å and 1 Ge at 2.68 Å"}, "shortest_distances_of_other_pairs_Å": {"Be–Ge": 3.12}, "lowest_mixture_of_other_formulas": [{"formula": "BeCl2", "space_group": "I4_1/acd", "share_of_atoms": 0.5, "formation_energy_eV_per_atom": -1.707, "structure_is_from": "the Materials Project"}, {"formula": "GeCl4", "space_group": "P2_1/c", "share_of_atoms": 0.417, "formation_energy_eV_per_atom": -1.155, "structure_is_from": "the Materials Project"}, {"formula": "Ge", "share_of_atoms": 0.083}], "energy_above_that_mixture_meV_per_atom": 61}, "notes_on_the_results": {"notes": ["Through its 4 Cl, Be shares an edge with 1 Ge, and corners with 2 Ge. Through its 4 Cl, Ge shares an edge with 1 Be, and corners with 2 Be.", "The strongest bonds, judged by their lengths, form layers, and the shortest contact between those is Ge–Cl at 3.23 Å.", "No moments survive from a start with parallel spins.", "The band gap is indirect, from a point near k = (0.61, 0.03, 0.42) to a point near k = (0.57, 0, 0). At their nearest, the two edges' k-points lie 0.30 Å⁻¹ apart. The least direct gap lies at a point near k = (0.58, 0, 0). Here k is in the reciprocal axes of the conventional cell."]}, "run_times": {"relaxation_and_ground_state": ["The learned potential PET-MAD, first guess at the structure, which DFT may not use (12 atoms): 12 s on 4 vCPUs (AMD EPYC).", "r²SCAN+rVV10 single point (12 atoms, 32 k-points, spin-polarised): 20 s on 4 vCPUs (Intel Xeon).", "r²SCAN+rVV10 relaxation (12 atoms, 32 k-points, 8 steps): 25 s on 4 vCPUs (Intel Xeon).", "r²SCAN+rVV10 relaxation (12 atoms, 144 k-points, 2 steps): 6 s on 16 vCPUs (Intel Xeon).", "r²SCAN+rVV10 single point with band energies, 3 runs (12 atoms, 32 k-points): from 5 s (bands at 46 k-points) to 7 s (bands at 60 k-points) on 16 vCPUs, summing to 18 s.", "Together these used 10 vCPU-minutes."]}}